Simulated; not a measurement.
{"formula": "Bi4GeS7", "space_group": "Cm", "property": "surface energy and band edges", "of": {"face": "(1 0 0)", "terminations": ["Ge, with S at 1.47 Å beneath it as cut", "Bi, with S at 0.49 Å and S at 1.94 Å beneath it as cut"]}, "method": {"name": "r²SCAN+rVV10 on a slab", "program": "dft"}, "notes": ["The cut isn't flat, but goes round some atoms.", "The cut breaks 6.3 Ge–S (2.55 to 2.72 Å) and 4.2 Bi–S (2.86 Å) bonds per nm², besides 4.2 Bi–S (3.32 Å) contacts, for the two new faces together.", "The slab's two sides differ, so its energy and stress are their means, and any pair of numbers is in the order of the terminations.", "The slab is bare and stoichiometric. A learned potential (PET-OMat) chose its cut.", "The values leave out spin–orbit coupling.", "The remaining notes are on the crystal's structure and ground state.", "The ground state's two gaps alone don't show whether spin–orbit coupling has inverted the bands.", "Without spin–orbit coupling, the gap in r²SCAN+rVV10 of a compound of Pb, Bi or Po can be far wider than the real one, as it is in PbTe and Bi₂Te₃.", "With spin–orbit coupling a gap in r²SCAN+rVV10 is usually too narrow, unless the bands are inverted, so it needn't be nearer the real one than the gap without."], "caution": "Some of these results are doubtful; see the notes after them.", "values": {"mean_surface_energy_J_per_m2": null, "ionisation_energy_eV": null, "electron_affinity_eV": null}, "structure": {"cell": {"a": 12.954, "b": 3.948, "c": 11.982, "beta": 105.05}, "sites": [["Bi", "2a", 0, 0, 0], ["Bi", "2a", 0.1419, 0, 0.426], ["Bi", "2a", 0.3061, 0, 0.1527], ["Bi", "2a", 0.6611, 0, 0.7484], ["Ge", "2a", 0.8962, 0, 0.5712], ["S", "2a", 0.0243, 0, 0.7722], ["S", "2a", 0.2789, 0, 0.6389], ["S", "2a", 0.3456, 0, 0.9436], ["S", "2a", 0.5272, 0, 0.5316], ["S", "2a", 0.662, 0, 0.0276], ["S", "2a", 0.7525, 0, 0.3532], ["S", "2a", 0.9615, 0, 0.2131]], "relaxed_in": "r²SCAN+rVV10", "starting_structure": "a calculated one from the Alexandria database", "slab": {"atoms": 36, "thickness_A": 18.8, "surface_cell": {"a": 3.95, "b": 11.98, "gamma": 90.0}}}, "ground_state": {"method": "r²SCAN+rVV10", "program": "dft", "energy_above_hull_meV_per_atom": 49, "magnetic_order": "none"}, "notes_on_the_results": {"notes": ["As cut, the slab has an electric field inside, from a polar cut or from charge that passes between its sides, and it wasn't relaxed. Another termination of this face needn't have one. Such a field tilts a slab's levels, and makes its energy depend on its thickness. So its figures are unreliable, and none is given as a value.", "The remaining notes are on the crystal's structure and ground state.", "The crystal's relaxation moved far from the starting structure.", "The crystal's strongest bonds, judged by their lengths, formed layers before its relaxation, and now form a three-dimensional network."], "on_the_method": {"known_error": "None applies, since it gives no value."}}, "run_times": {"this_property": ["The learned potential PET-OMat, first guess at the structure, which DFT may not use (12 atoms): 14 s on 4 vCPUs (AMD EPYC).", "The learned potential PET-OMat, screening and relaxations of candidate slabs, 6 runs (at most 128 atoms): from 57 s (1 face) to 3.8 min (14 faces) on 16 vCPUs, summing to 10 min.", "r²SCAN+rVV10 single point, 36 runs: from 9 s (24 atoms, 21 k-points) to 6.9 min (120 atoms, 28 k-points, cell with vacuum) on 16 vCPUs (AMD EPYC), summing to 49 min.", "r²SCAN+rVV10 single point, 5 runs (12 atoms): from 15 s (48 k-points) to 18 s (60 k-points) on 4 vCPUs (AMD EPYC), summing to 83 s.", "r²SCAN+rVV10 relaxation in a fixed cell, 6 runs (cell with vacuum): from 64 s (36 atoms, 5 k-points, 14 steps) to 12 min (120 atoms, 6 k-points, 16 steps) on 16 vCPUs (AMD EPYC), summing to 21 min.", "r²SCAN+rVV10 single point with band energies, 3 runs (cell with vacuum): from 1.7 min (60 atoms, 16 k-points, bands at 16 k-points) to 5.0 min (120 atoms, 8 k-points, bands at 11 k-points) on 16 vCPUs (AMD EPYC), summing to 11 min.", "r²SCAN+rVV10 single point with band energies, 2 runs (12 atoms, bands at 1 k-point): 11 s (36 k-points) and 17 s (81 k-points) on 4 vCPUs (AMD EPYC).", "HSE06 single point with band energies (12 atoms, 81 k-points, bands at 6 k-points): 59 s on 16 vCPUs (AMD EPYC).", "HSE06 single point (72 atoms, 4 k-points, cell with vacuum): 7.5 min on 16 vCPUs (AMD EPYC).", "Together these used 26 vCPU-hours.", "These runs were for 10 cuts of its faces together."]}}